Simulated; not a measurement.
{"title": "The residual resistivity of Rh (fcc) with Al on sites of Rh, 12.0 for each 100 of all its sites", "composition, at.%": {"Rh": 88.0, "Al": 12.0}, "the perfect crystal": "Rh (fcc), Fm-3m (225)", "series": ["The residual resistivity of Rh (fcc) with Al on sites of Rh", "The residual resistivity of Rh (fcc) with defects, about 12 for each 100 of all the crystal's sites", "The residual resistivity of metals with Al on sites of the host, about 12 for each 100 of all the crystal's sites"], "method": "The Kubo–Greenwood formula, summed by our own script on the levels and velocities of plane-wave PAW DFT in VASP 6.6.1, in r²SCAN, PBEsol and LDA, all on structures that PBEsol relaxed at 400 eV on 2×2×2 k-points. Each method has one self-consistent run on each cell, on 8 other inequivalent k-points, at 400 eV, with a Gaussian smearing of 0.1 eV and the PBE PAW datasets Al and Rh. The runs have no spin, and no moments were tried. A periodic cell conducts perfectly by itself, so each one's conductivity, as a mean over directions, was summed with an added scattering rate η of 0.1 to 0.5 eV (a Lorentzian's half width), and fitted to 1/(ρ + aη) + cη. The result is the cells' mean ρ, and the extrapolation is our own. The atoms are at rest, so it leaves out phonons, as well as grain boundaries, surfaces, spin–orbit coupling and localisation beyond the cell.", "structures found by": "Three supercells of different shapes each had 208 Rh sites. In each, 25 random Rh atoms were replaced by Al. Each cell was shaken and relaxed on the learned potential PET-MAD, and PBEsol then relaxed its atoms and its cell. The disorder is frozen in, and wasn't annealed. We didn't calculate whether the crystal would hold so much, or would hold it in this form, so a real film may instead have other defects, clusters or a second phase.", "our tests": "We compared about 680 of our results with about 3 defects for each 100 sites, in PBEsol, with the dilute limit by another method and program, which they needn't match exactly. In hosts with ample carriers, about 530 defects with no spin gave a median of 0.99 times that limit, with four fifths between 0.78 and 1.22 times, and all between 0.3 and 2.5. Another 70 weak scatterers, whose limit is under 5 µΩ·cm, gave 0.8 to 2.3 times, and 34 that were run with spin 0.2 to 1.9. In semimetals and other hosts with few carriers, 46 gave 0.1 to 3.3 times. That leaves out the cases that we call unresolved and ten whose guests lay in another place, and no larger amount was compared. The functionals share these errors, so their spread is no bound on them.", "lab check": "This method narrowly passed its lab check on crystals. r²SCAN (or PBEsol, for three with moments) was off by a factor of 1.32 on average, where our limit for passing is 1.35, against the measured residual resistivities of 21 crystals with 2 to 26% of vacancies or solutes. It gave 0.6 to 1.3 times the measured value, but 3.5 times for one nitride whose perfect crystal is unstable. It put in the right order all ten pairs that differ only in amount, and whose measured values differ by over 20%. None had interstitials or exchanged atoms, and none was of NiAl, TiN, Ru, Mo, Rh or Ir.", "results": {"r²SCAN": {"the residual resistivity, in µΩ·cm": 42.4, "the same from each cell alone, µΩ·cm": [41.4, 41.0, 44.9], "the same from η of 0.2 to 0.6 eV, µΩ·cm": 42.6, "the same for the perfect crystal, which should give zero, µΩ·cm": 0.3, "states at the Fermi level, per eV and atom": 1.1, "the perfect crystal's states there": 1.1}, "PBEsol": {"the residual resistivity, in µΩ·cm": 42.1, "the same from each cell alone, µΩ·cm": [40.8, 41.2, 44.4], "the same from η of 0.2 to 0.6 eV, µΩ·cm": 42.3, "the same for the perfect crystal, which should give zero, µΩ·cm": 0.3, "states at the Fermi level, per eV and atom": 1.1, "the perfect crystal's states there": 1.2}, "LDA": {"the residual resistivity, in µΩ·cm": 41.9, "the same from each cell alone, µΩ·cm": [40.5, 41.0, 44.1], "the same from η of 0.2 to 0.6 eV, µΩ·cm": 42.0, "the same for the perfect crystal, which should give zero, µΩ·cm": 0.3, "states at the Fermi level, per eV and atom": 1.1, "the perfect crystal's states there": 1.2}}, "the methods' range, as % of their mean": 1, "the resistivity over the number of defects for each 100 of all the sites, µΩ·cm": {"r²SCAN": 3.5, "PBEsol": 3.5, "LDA": 3.5}, "the relaxed cells, in PBEsol": {"density, g/cm³": 11.6, "the perfect crystal's density, g/cm³": 12.7, "swelling over the perfect crystal with as many sites, % by volume (unsure by 0.5 points or more)": 0.2, "the largest principal strain of any cell against the perfect crystal, at equal volumes, % (unsure by up to 2 points)": 0.3, "rms move of the atoms from their sites, Å": 0.04, "shortest and typical distance from an atom of the first element to the nearest of the second, Å": {"Al–Al": [2.71, 2.82], "Al–Rh": [2.56, 2.61], "Rh–Rh": [2.61, 2.64]}}, "the first cell": {"vectors, Å": [[3.772, -9.47, 9.434], [3.768, -7.578, -11.322], [13.187, 5.679, 0.003]], "atoms, Å": [["Al", 15.08, -13.29, -1.94], ["Al", 18.81, -9.48, -1.88], ["Al", 15.08, -11.26, 0.0], ["Al", 7.61, -5.71, -9.43], ["Al", 5.63, -9.49, -7.67], ["Al", 11.3, -3.86, -7.51], ["Al", 5.65, -11.42, -5.61], ["Al", 15.08, -5.69, -1.88], ["Al", 9.38, -13.21, 0.03], ["Al", 5.63, -7.58, -5.71], ["Al", 7.56, -9.47, -1.87], ["Al", 13.21, -9.49, 3.79], ["Al", 5.65, -5.68, -3.78], ["Al", 9.48, -3.87, -1.94], ["Al", 16.96, -3.78, 5.66], ["Al", 1.91, -3.81, -5.66], ["Al", 5.59, -3.79, -1.83], ["Al", 7.46, -1.83, -1.94], ["Al", 9.49, 0.06, -1.93], ["Al", 3.77, -7.56, 0.01], ["Al", 9.49, -1.91, 0.12], ["Al", 9.34, -7.62, 5.65], ["Al", 11.3, -5.67, 5.68], ["Al", 13.25, -3.73, 5.67], ["Al", 11.26, 3.79, 0.02], ["Rh", 16.92, -3.79, -9.46], ["Rh", 16.96, -5.7, -7.55], ["Rh", 16.96, -7.56, -5.64], ["Rh", 15.08, -11.35, -3.81], ["Rh", 16.96, -9.47, -3.78], ["Rh", 18.84, -7.59, -3.75], ["Rh", 16.91, -11.37, -1.91], ["Rh", 11.29, -5.72, -9.44], ["Rh", 13.11, -3.77, -9.42], ["Rh", 15.03, -1.92, -9.45], ["Rh", 9.39, -9.47, -7.54], ["Rh", 11.29, -7.57, -7.56], ["Rh", 13.19, -5.69, -7.54], ["Rh", 15.07, -3.79, -7.53], ["Rh", 9.4, -11.37, -5.65], ["Rh", 11.3, -9.46, -5.68], ["Rh", 13.18, -7.57, -5.66], ["Rh", 15.08, -5.7, -5.66], ["Rh", 17.0, -3.8, -5.71], ["Rh", 9.44, -13.25, -3.73], ["Rh", 11.31, -11.35, -3.78], ["Rh", 13.18, -9.47, -3.78], ["Rh", 15.06, -7.57, -3.78], ["Rh", 16.96, -5.68, -3.77], ["Rh", 9.42, -15.12, -1.85], ["Rh", 11.31, -13.29, -1.84], ["Rh", 13.2, -11.36, -1.89], ["Rh", 15.08, -9.43, -1.9], ["Rh", 16.94, -7.57, -1.89], ["Rh", 16.98, -9.45, 0.01], ["Rh", 18.85, -7.56, 0.0], ["Rh", 5.63, -7.55, -9.46], ["Rh", 9.51, -3.74, -9.44], ["Rh", 7.52, -7.62, -7.53], ["Rh", 9.44, -5.69, -7.54], ["Rh", 13.16, -1.91, -7.55], ["Rh", 15.06, 0.0, -7.55], ["Rh", 7.47, -9.52, -5.69], ["Rh", 9.39, -7.6, -5.66], ["Rh", 11.3, -5.72, -5.64], ["Rh", 13.2, -3.81, -5.66], ["Rh", 15.1, -1.88, -5.66], ["Rh", 7.55, -11.36, -3.76], ["Rh", 9.41, -9.47, -3.78], ["Rh", 11.3, -7.58, -3.76], ["Rh", 13.19, -5.68, -3.77], ["Rh", 15.08, -3.8, -3.76], ["Rh", 7.53, -13.24, -1.88], ["Rh", 9.45, -11.35, -1.88], ["Rh", 11.28, -9.46, -1.89], ["Rh", 13.21, -7.59, -1.89], ["Rh", 16.95, -3.78, -1.88], ["Rh", 7.53, -15.17, -0.01], ["Rh", 11.35, -11.36, 0.0], ["Rh", 13.19, -9.46, 0.02], ["Rh", 15.06, -7.59, 0.01], ["Rh", 16.94, -5.69, 0.01], ["Rh", 13.19, -11.38, 1.9], ["Rh", 15.07, -9.47, 1.93], ["Rh", 16.97, -7.58, 1.88], ["Rh", 3.77, -7.58, -7.56], ["Rh", 5.67, -5.67, -7.6], ["Rh", 7.55, -3.81, -7.56], ["Rh", 7.5, -5.69, -5.68], ["Rh", 9.43, -3.79, -5.65], ["Rh", 11.31, -1.9, -5.64], ["Rh", 13.2, -0.02, -5.66], ["Rh", 5.65, -9.48, -3.74], ["Rh", 7.52, -7.58, -3.82], ["Rh", 9.39, -5.7, -3.78], ["Rh", 11.3, -3.79, -3.79], ["Rh", 13.19, -1.91, -3.78], ["Rh", 15.09, -0.01, -3.78], ["Rh", 5.65, -11.35, -1.88], ["Rh", 9.41, -7.59, -1.88], ["Rh", 11.32, -5.69, -1.89], ["Rh", 13.19, -3.81, -1.88], ["Rh", 15.07, -1.92, -1.87], ["Rh", 7.53, -11.36, 0.0], ["Rh", 9.41, -9.49, 0.02], ["Rh", 11.3, -7.57, 0.02], ["Rh", 13.19, -5.7, 0.0], ["Rh", 15.06, -3.78, 0.03], ["Rh", 7.52, -13.27, 1.9], ["Rh", 9.43, -11.37, 1.88], ["Rh", 11.33, -9.47, 1.91], ["Rh", 13.19, -7.59, 1.91], ["Rh", 15.08, -5.69, 1.89], ["Rh", 16.94, -3.78, 1.89], ["Rh", 15.08, -7.57, 3.79], ["Rh", 16.96, -5.69, 3.78], ["Rh", 3.8, -5.69, -5.66], ["Rh", 5.65, -3.78, -5.69], ["Rh", 7.54, -1.89, -5.63], ["Rh", 3.81, -7.58, -3.78], ["Rh", 7.48, -3.78, -3.71], ["Rh", 9.38, -1.92, -3.71], ["Rh", 11.32, -0.01, -3.77], ["Rh", 13.23, 1.9, -3.78], ["Rh", 5.65, -7.6, -1.87], ["Rh", 7.51, -5.73, -1.89], ["Rh", 11.26, -1.9, -1.84], ["Rh", 13.2, -0.01, -1.88], ["Rh", 5.63, -9.47, 0.02], ["Rh", 7.53, -7.59, 0.01], ["Rh", 9.43, -5.69, 0.02], ["Rh", 11.32, -3.8, 0.02], ["Rh", 13.18, -1.9, 0.0], ["Rh", 15.07, -0.03, -0.01], ["Rh", 5.66, -11.35, 1.9], ["Rh", 7.55, -9.48, 1.9], ["Rh", 9.42, -7.58, 1.91], ["Rh", 11.28, -5.69, 1.92], ["Rh", 13.18, -3.81, 1.91], ["Rh", 15.07, -1.89, 1.9], ["Rh", 7.51, -11.37, 3.77], ["Rh", 9.42, -9.44, 3.78], ["Rh", 11.29, -7.55, 3.79], ["Rh", 13.18, -5.65, 3.81], ["Rh", 15.08, -3.77, 3.76], ["Rh", 13.2, -7.58, 5.65], ["Rh", 15.1, -5.7, 5.66], ["Rh", 3.79, -3.79, -3.76], ["Rh", 5.64, -1.88, -3.79], ["Rh", 7.56, 0.01, -3.8], ["Rh", 3.78, -5.67, -1.91], ["Rh", 11.32, 1.9, -1.9], ["Rh", 13.18, 3.79, -1.87], ["Rh", 5.67, -5.7, 0.0], ["Rh", 7.62, -3.71, -0.13], ["Rh", 11.31, 0.0, 0.01], ["Rh", 13.18, 1.9, 0.0], ["Rh", 5.64, -7.59, 1.88], ["Rh", 7.54, -5.67, 1.88], ["Rh", 9.42, -3.78, 1.89], ["Rh", 11.33, -1.9, 1.91], ["Rh", 13.19, 0.02, 1.89], ["Rh", 5.64, -9.48, 3.76], ["Rh", 7.52, -7.56, 3.78], ["Rh", 9.44, -5.7, 3.82], ["Rh", 11.31, -3.79, 3.79], ["Rh", 13.2, -1.9, 3.81], ["Rh", 15.07, 0.0, 3.78], ["Rh", 5.65, -11.35, 5.67], ["Rh", 7.51, -9.48, 5.66], ["Rh", 15.1, -1.85, 5.67], ["Rh", 11.28, -7.59, 7.5], ["Rh", 13.2, -5.69, 7.52], ["Rh", 15.09, -3.78, 7.54], ["Rh", 1.9, -3.81, -1.89], ["Rh", 3.77, -1.89, -1.88], ["Rh", 5.61, 0.01, -1.89], ["Rh", 3.75, -3.81, 0.01], ["Rh", 5.67, -1.91, -0.02], ["Rh", 7.62, -0.07, -0.1], ["Rh", 9.43, 1.88, 0.0], ["Rh", 3.77, -5.68, 1.88], ["Rh", 5.67, -3.78, 1.85], ["Rh", 7.53, -1.9, 1.87], ["Rh", 9.43, 0.02, 1.89], ["Rh", 11.29, 1.9, 1.88], ["Rh", 3.78, -7.56, 3.77], ["Rh", 5.67, -5.68, 3.76], ["Rh", 7.53, -3.8, 3.75], ["Rh", 9.41, -1.89, 3.76], ["Rh", 11.31, -0.03, 3.78], ["Rh", 5.66, -7.58, 5.66], ["Rh", 7.52, -5.65, 5.67], ["Rh", 9.41, -3.78, 5.65], ["Rh", 11.29, -1.9, 5.65], ["Rh", 5.63, -9.46, 7.55], ["Rh", 7.53, -7.57, 7.56], ["Rh", 9.42, -5.69, 7.52], ["Rh", 1.89, -1.9, 0.0], ["Rh", 3.77, -0.01, 0.0], ["Rh", 5.67, 1.9, -0.01], ["Rh", 1.88, -3.8, 1.89], ["Rh", 3.76, -1.89, 1.88], ["Rh", 5.65, 0.0, 1.87], ["Rh", 3.77, -3.79, 3.77], ["Rh", 3.79, -5.68, 5.67], ["Rh", 3.78, -7.57, 7.56], ["Rh", 16.95, -3.79, 9.43]]}, "run_times": ["relaxations with the learned potential PET-MAD, and not DFT, 4 runs (208 atoms): 31 to 39 s each on 4 vCPUs (AMD EPYC).", "PBEsol relaxation, in VASP, 4 runs (208 atoms): 1,520 to 4,717 s each on 32 vCPUs (AMD EPYC, Intel Xeon).", "r²SCAN single point with optical matrix elements, in VASP, 6 runs (208 atoms): 2,583 to 5,409 s each on 32 vCPUs (AMD EPYC).", "PBEsol single point with optical matrix elements, in VASP, 6 runs (208 atoms): 1,540 to 5,030 s each on 32 vCPUs (AMD EPYC, Intel Xeon).", "LDA single point with optical matrix elements, in VASP, 6 runs (208 atoms): 1,987 to 4,612 s each on 32 vCPUs (AMD EPYC)."]}